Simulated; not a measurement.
{"formula": "Li2UCl6", "space_group": "P-31m", "property": "effective masses", "method": {"name": "r²SCAN+U without spin–orbit coupling or phonons, as the bare bands' conductivity masses, averaged over each edge's carriers at 300 K", "program": "The DFT code and BoltzTraP2 26.3.1"}, "notes": ["A carrier's mass is the harmonic mean over directions.", "The distance to the next band is the least at one k-point, among the states within 0.1 eV of the edge.", "A density-of-states mass is that of one band with both spins which would hold as many carriers.", "The moments are held in their order, which a real crystal may have lost at 300 K. Another order, even of nearly the same energy, can halve or double a heavy mass.", "These masses can depend strongly on the U, and with the same U two codes differed by a quarter in one of our tests. Real carriers in such a crystal may hop as small polarons, which are left out.", "In reality an actinide's 5f bands are much changed by spin–orbit coupling and by correlation, which are left out, so the figures for any edge that is made of them are only a rough guide.", "Coordinates of k are in the reciprocal axes of the conventional cell.", "The remaining notes are on the crystal's structure and ground state.", "The ground state's moments on uranium are the spins alone, without the orbital moments that spin–orbit coupling brings. The real moments on uranium, and their order, may be quite different, or they may vanish.", "In our tests on UO₂, CeO₂ and CeF₃, the gap in r²SCAN+U was about 1 to 3 eV too narrow (against the measured gaps in Chen and Kaltsoyannis, J. Phys. Chem. C 126, 11426, 2022; Lukens et al., Chemical Science, 2023; and Itoh et al., Journal of Luminescence, 2009).", "With spin–orbit coupling a gap in r²SCAN+U is usually too narrow, so it needn't be nearer the real one than the gap without.", "r²SCAN+U can choose the wrong magnetic order, or give one to a crystal that really has none."], "caution": "Some of these results are doubtful; see the notes after them.", "structure": {"cell": {"a": 6.401, "c": 6.011}, "sites": [["Li", "2c", "1/3", "2/3", 0], ["U", "1b", 0, 0, 0.5], ["Cl", "6k", 0.3348, 0, 0.2421]], "relaxed_in": "r²SCAN+U (U = 1 eV on uranium)", "starting_structure": "a calculated one from the Materials Project"}, "values": {"electron_mass_mₑ": 14, "electron_masses_by_direction_mₑ": {"in the ab plane": 15, "along c": 12}, "electron_density_of_states_mass_mₑ": 17, "effective_density_of_conduction_states_at_300_K_per_cm3": 1.8e+21, "conduction_bottom_at": "M", "distance_to_the_next_conduction_band_of_its_spin_eV": 0.0, "distance_to_the_conduction_bottom_of_the_other_spin_eV": 0.95, "hole_mass_mₑ": 7.0, "hole_masses_by_direction_mₑ": {"in the ab plane": 7.4, "along c": 6.3}, "hole_density_of_states_mass_mₑ": 5.7, "effective_density_of_valence_states_at_300_K_per_cm3": 3.4e+20, "valence_top_at": "near k = (0.65, −0.33, 0.45)", "distance_to_the_next_valence_band_of_its_spin_eV": 0.01, "distance_to_the_valence_top_of_the_other_spin_eV": 1.2}, "ground_state": {"method": "r²SCAN+U", "program": "dft", "energy_above_hull_meV_per_atom": 10, "magnetic_order": "ferromagnetic", "kind_of_order_is_decided_in_this_method": false}, "notes_on_the_results": {"notes": ["HSE06 puts the conduction bottom near k = (0.5, −0.25, 0.25), so the electrons' masses may differ from these.", "The gap of these bands, 1.82 eV, is well under HSE06's, 3.21, so their edges may be other states than the real ones, or have other shapes.", "The remaining notes are on the crystal's structure and ground state.", "The magnetic order is undecided, since the lowest states are too close to rank with confidence.", "The gap depends on the order: in r²SCAN+U and on the same k-points, another state, with opposed spins and no net moment, has a gap that is 0.09 eV wider."], "on_the_method": {"known_error": "We have no test on magnets or on bands as narrow as its electrons' and holes', whose masses depend strongly on the functional and the U, and whose real carriers often hop as small polarons."}}, "run_times": {"this_property": ["r²SCAN+U single point with band energies, 4 runs (9 atoms, 6×6×6 k-mesh, spin-polarised): from 17 s (bands at 44 k-points) to 36 s (bands at 320 k-points) on 16 vCPUs (Intel Xeon), summing to 1.9 min.", "r²SCAN+U single point with band energies (9 atoms, 6×6×6 k-mesh, bands at 2 k-points, spin-polarised): 50 s on 4 vCPUs (Intel Xeon).", "BoltzTraP2, band interpolation and Boltzmann transport (9 atoms, 4 bands, 220 irreducible k-points): 4 s on 4 vCPUs (Intel Xeon).", "Together these used 34 vCPU-minutes."]}}